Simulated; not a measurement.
{"formula": "Sc11Nb3O24", "space_group": "P1", "property": "point defect", "of": {"defect": "W on Nb's site", "site": ["Nb", "1a", 0.6062, 0.0791, 0.7762]}, "method": {"name": "HSE06 supercell at one k-point, with the atoms held where r²SCAN left them after a search in PBEsol, and corrected for its size", "program": "VASP 6.6.1, with our DFT code for the band gap and the permittivities, and pydefect 0.10.1 for the correction"}, "notes": ["Charges from +1 to −1 were calculated, in a supercell of 114 atoms whose images lie 9.3 Å apart. There, at one mean-value k-point, away from Γ, VASP relaxed twelve defect structures with PBEsol, and then, with r²SCAN, the best at each charge that the defect held. A relaxation stops, often at its first step in the second functional, once it is predicted to gain under 4 meV more in the first or 8 meV in the second, and that gain is counted. One that runs out of steps may have up to 50 meV left. The size correction (after Kumagai and Oba) uses a static permittivity of 25 to 35 by axis. Of three sites it is on the one that is lowest at a charge of +1, by 0.08 and 0.67 eV in PBEsol. Its other charges were started only there, and on another site its levels may differ.", "Spin–orbit coupling is left out, though it is strong in the 5d shell of W, so any level or spin that involves that shell is less sure.", "The remaining notes are on the crystal's structure and ground state.", "In a wide-gap oxide of Ti, V, Nb, Ta, Mo or W, the gap in r²SCAN is typically 0 to 15% below the measured edge of absorption, by our tests."], "caution": "Some of these results are doubtful; see the notes after them.", "values": {"stable_charges": null, "transition_levels": null}, "structure": {"cell": {"a": 7.866, "b": 7.887, "c": 7.921, "alpha": 71.33, "beta": 72.25, "gamma": 72.31}, "sites": [["Sc", "1a", 0, 0, 0], ["Sc", "1a", 0.02, 0.7955, 0.6767], ["Sc", "1a", 0.1776, 0.3567, 0.8835], ["Sc", "1a", 0.2123, 0.1602, 0.5556], ["Sc", "1a", 0.3159, 0.971, 0.2177], ["Sc", "1a", 0.4994, 0.4954, 0.4864], ["Sc", "1a", 0.5347, 0.2833, 0.176], ["Sc", "1a", 0.6789, 0.8613, 0.3817], ["Sc", "1a", 0.7099, 0.6495, 0.0634], ["Sc", "1a", 0.8231, 0.4649, 0.7112], ["Sc", "1a", 0.8914, 0.1789, 0.3511], ["Nb", "1a", 0.0995, 0.5815, 0.2858], ["Nb", "1a", 0.3928, 0.6759, 0.8419], ["Nb", "1a", 0.6062, 0.0791, 0.7762], ["O", "1a", 0.0194, 0.2416, 0.7842], ["O", "1a", 0.0208, 0.3498, 0.4033], ["O", "1a", 0.0982, 0.1642, 0.1095], ["O", "1a", 0.1123, 0.9897, 0.4583], ["O", "1a", 0.1904, 0.8041, 0.1544], ["O", "1a", 0.2032, 0.8935, 0.7818], ["O", "1a", 0.2502, 0.5063, 0.0333], ["O", "1a", 0.2794, 0.5882, 0.6887], ["O", "1a", 0.3298, 0.4332, 0.3643], ["O", "1a", 0.3787, 0.2137, 0.6912], ["O", "1a", 0.4371, 0.0641, 0.3713], ["O", "1a", 0.4749, 0.1511, 0.0073], ["O", "1a", 0.52, 0.7443, 0.285], ["O", "1a", 0.5157, 0.8382, 0.8952], ["O", "1a", 0.588, 0.6626, 0.6169], ["O", "1a", 0.6056, 0.4887, 0.9466], ["O", "1a", 0.6918, 0.3027, 0.6441], ["O", "1a", 0.6911, 0.4024, 0.2686], ["O", "1a", 0.742, 0.9841, 0.5552], ["O", "1a", 0.7774, 0.0793, 0.1919], ["O", "1a", 0.8303, 0.9384, 0.8685], ["O", "1a", 0.8809, 0.7072, 0.1903], ["O", "1a", 0.9333, 0.5636, 0.8676], ["O", "1a", 0.9698, 0.6586, 0.5079]], "relaxed_in": "r²SCAN", "starting_structure": "a calculated one from the Materials Project"}, "ground_state": {"method": "r²SCAN", "program": "our DFT code", "energy_above_hull_meV_per_atom": 8, "magnetic_order": "none"}, "notes_on_the_results": {"notes": ["VASP then ran HSE06 on three of the defect's structures and on the perfect cell, with the atoms held. Those are the states that were stable in r²SCAN or might become so, with any other spin that lay lowest in PBEsol but that neither of the two could hold, and the hybrid hasn't tested any other charge. The valence-band top is the perfect cell's highest level, moved by r²SCAN's step from its k-point to the true top, and the gap of 4.8 eV is HSE06's by our DFT code.", "Its levels in HSE06 aren't settled, since not every run finished soundly.", "Counting from the valence-band top, the study from r²SCAN's energies, in the same gap, has (+1/0) at 3.79 eV.", "These further numbers aren't settled. By HSE06's own states, at +1 and 0, (+1/0) lies 1.07 eV below the conduction-band bottom."], "on_the_method": {"known_error": "Twenty donors' levels were 0.13 eV from measured ones on average, but the eight deeper than 0.1 eV were 0.3 off and the worst 1.2."}}, "run_times": {"this_property": ["Our DFT code, r²SCAN single point (38 atoms, 3×3×3 k-mesh): 71 s on 4 vCPUs (AMD EPYC).", "Our DFT code, HSE06 single point with band energies (38 atoms, 12 k-points, bands at 3 k-points): 5.1 min on 16 vCPUs (Intel Xeon).", "Our DFT code, r²SCAN single point with band energies (38 atoms, 60 k-points, bands at 4 k-points): 29 s on 16 vCPUs (AMD EPYC).", "Our DFT code, r²SCAN DFPT Γ-point phonons, permittivity and Born charges with their ground state (38 atoms, 3×3×3 k-mesh, further k-points of its own for the field's response): 4.9 min on 16 vCPUs (AMD EPYC).", "pydefect, finite-size charge corrections, 13 runs: 2 to 4 s each on 4 vCPUs, summing to 38 s.", "Its runs, timed or not, include those on the perfect crystal, and the semilocal search for the defect's structures."]}}